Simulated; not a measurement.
{"series": "Co(Me-amd)* + H* → Co* + HMe-amd* (HMe-amd is N,N'-dimethylacetamidine, C4H10N2) (Me-amd is N,N'-dimethylacetamidinate, C4H9N2), on the clean faces of conductors", "what_changes": "the face", "about": "These values are gathered from the members' own records, and the series may have further members that aren't given here. A pair of members is compared in the methods that have both. The methods disagree on it if two put it in opposite orders, each by more than any stated margin, and it's otherwise too close to tell if one is within that margin. Signs are counted likewise. A percentage is null where the mean size is within the margin. Agreement between methods doesn't show that they're right.", "quantities": [{"quantity": "the reaction's energy, in eV", "methods_and_checks": ["Plane-wave PAW DFT. rev-vdW-DF2 made the structures and vibrations, from starts that learned potentials proposed, and r²SCAN+rVV10, optB88-vdW and RPBE are single points on those structures. optB88-vdW is close kin to rev-vdW-DF2, so their agreement shows little, and RPBE has no dispersion, so it binds large fragments too weakly. A star marks what is adsorbed. Each fragment is alone in its cell on a clean face, where a film that grows is crowded and rough. Energies are electronic, with no zero-point energy unless they say so. Against 9 binding energies of H, O and small molecules on Ru, Rh and Ir, derived from measurements, the mean absolute error was 0.33 eV (29% of the mean size) in rev-vdW-DF2, 0.49 (43%) in r²SCAN+rVV10, 0.33 (29%) in optB88-vdW and 0.29 (25%) in RPBE. In rev-vdW-DF2, all of them were too strong. RPBE's error is mostly that of NH₃ and two alkanes, which it binds too weakly or not at all. In rev-vdW-DF2, 7 differences between them of over 0.2 eV (0.61 on average) were 25% off, and 100% had the right sign. So rev-vdW-DF2 missed our pass mark (0.2 eV and 25%, with differences under 50% off and 85% right in sign). Trends between faces are barely tested. No measured case had a halogen, a precursor or a large ligand, or was on Mo or a compound. In all 26 whole reactions that were checked against tabulated enthalpies (of metal halides, carbonyls and RuO₄), all four methods put the way from the gaseous precursor to the film too far uphill, by a mean 1.6 to 1.9 eV a molecule (47% to 57% of the mean size). Their spread doesn't show this error, and how it's shared among the steps is unknown."], "members": [{"member": "Co(0001)", "rev-vdW-DF2": 0.42, "r²SCAN+rVV10": 0.46, "optB88-vdW": 0.46, "RPBE": 0.56}, {"member": "CoAl(110)", "note": "Co(Me-amd)* has a moment, but r²SCAN+rVV10 would make the whole slab a magnet. So that method ran without spin, and its energy includes rev-vdW-DF2's change with spin, of -0.36 eV. Co* has a moment, but r²SCAN+rVV10 would make the whole slab a magnet. So that method ran without spin, and its energy includes rev-vdW-DF2's change with spin, of -0.68 eV. Co* has a moment in RPBE that differs from rev-vdW-DF2's by over 2 μB, so that energy may include the slab's own magnetism. Co* had the program's warning on its electronic state: unconfirmed state.", "rev-vdW-DF2": 0.34, "optB88-vdW": 0.39, "RPBE": 0.42}, {"member": "CoSi(100)", "note": "Co(Me-amd)* has a moment, but r²SCAN+rVV10 would make the whole slab a magnet. So that method ran without spin, and its energy includes rev-vdW-DF2's change with spin, of -0.04 eV. Co* has a moment, but r²SCAN+rVV10 would make the whole slab a magnet. So that method ran without spin, and its energy includes rev-vdW-DF2's change with spin, of -0.08 eV.", "rev-vdW-DF2": 0.8, "r²SCAN+rVV10": 0.92, "optB88-vdW": 0.82, "RPBE": 0.87}, {"member": "CoSi₂(110)", "rev-vdW-DF2": -0.23, "r²SCAN+rVV10": -0.13, "optB88-vdW": -0.31, "RPBE": -0.23}, {"member": "CoSi₂(111)", "rev-vdW-DF2": 0.67, "r²SCAN+rVV10": 0.51, "optB88-vdW": 0.69, "RPBE": 0.59}]}, {"quantity": "the barrier, as the rise from the reactants to the highest of them, the top and the products, in eV", "methods_and_checks": ["Plane-wave PAW DFT. rev-vdW-DF2 made the structures and vibrations, from starts that learned potentials proposed, and r²SCAN+rVV10, optB88-vdW and RPBE are single points on those structures. optB88-vdW is close kin to rev-vdW-DF2, so their agreement shows little, and RPBE has no dispersion, so it binds large fragments too weakly. A star marks what is adsorbed. Each fragment is alone in its cell on a clean face, where a film that grows is crowded and rough. Energies are electronic, with no zero-point energy unless they say so. Against 15 barriers of small molecules on Ru, Rh, Ir and NiAl, derived from measurements (three are those of functionals that match molecular beams, one of them RPBE), the mean absolute error was 0.41 eV (46% of the mean size) in rev-vdW-DF2, 0.50 (55%) in r²SCAN+rVV10, 0.35 (39%) in optB88-vdW and 0.16 (18%) in RPBE. On average rev-vdW-DF2 put the 7 from the gas 0.56 eV (77%) too low, the 5 splittings on the surface 0.29 eV (31%) too low and the 3 recombinations 0.28 eV (22%) too high. In rev-vdW-DF2, 29 differences between them of over 0.2 eV (0.87 on average) were 58% off, and 86% had the right sign. So rev-vdW-DF2 missed our pass mark (0.2 eV and 25%, with differences under 50% off and 85% right in sign). RPBE met it. Trends between faces are barely tested. No measured case had a halogen, a precursor or a large ligand, or was on Mo or a silicide. In all 26 whole reactions that were checked against tabulated enthalpies (of metal halides, carbonyls and RuO₄), all four methods put the way from the gaseous precursor to the film too far uphill, by a mean 1.6 to 1.9 eV a molecule (47% to 57% of the mean size). Their spread doesn't show this error, and how it's shared among the steps is unknown."], "members": [{"member": "Co(0001)", "r²SCAN+rVV10": 2.0, "optB88-vdW": 1.7, "RPBE": 1.98}, {"member": "CoAl(110)", "note": "Co(Me-amd)* has a moment, but r²SCAN+rVV10 would make the whole slab a magnet. So that method ran without spin, and its energy includes rev-vdW-DF2's change with spin, of -0.36 eV. Co* has a moment, but r²SCAN+rVV10 would make the whole slab a magnet. So that method ran without spin, and its energy includes rev-vdW-DF2's change with spin, of -0.68 eV. Co* has a moment in RPBE that differs from rev-vdW-DF2's by over 2 μB, so that energy may include the slab's own magnetism. Co* had the program's warning on its electronic state: unconfirmed state. The top has a moment, but r²SCAN+rVV10 would make the whole slab a magnet. So that method ran without spin, and its energy includes rev-vdW-DF2's change with spin, of -0.65 eV. The top has a moment in RPBE that differs from rev-vdW-DF2's by over 2 μB, so that energy may include the slab's own magnetism. The top had the program's warning on its electronic state: unconfirmed state. ", "rev-vdW-DF2": 1.4, "optB88-vdW": 1.41, "RPBE": 1.3}, {"member": "CoSi(100)", "note": "Co(Me-amd)* has a moment, but r²SCAN+rVV10 would make the whole slab a magnet. So that method ran without spin, and its energy includes rev-vdW-DF2's change with spin, of -0.04 eV. Co* has a moment, but r²SCAN+rVV10 would make the whole slab a magnet. So that method ran without spin, and its energy includes rev-vdW-DF2's change with spin, of -0.08 eV. ", "rev-vdW-DF2": 1.61, "r²SCAN+rVV10": 1.71, "optB88-vdW": 1.72, "RPBE": 1.74}, {"member": "CoSi₂(110)", "rev-vdW-DF2": 1.04, "r²SCAN+rVV10": 1.15, "optB88-vdW": 1.13, "RPBE": 1.07}, {"member": "CoSi₂(111)", "note": "On the lowest proposed path DFT couldn't converge this step's saddle, so the barrier is only an estimate, which may be too high or too low.", "rev-vdW-DF2": 1.03, "r²SCAN+rVV10": 0.99, "optB88-vdW": 1.04, "RPBE": 0.97}]}]}